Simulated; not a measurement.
{"formula": "ZnBe2Se3", "space_group": "Cc", "property": "point defect", "of": {"defect": "Se vacancy", "site": ["Se", "4a", 0.1394, 0.0951, 0.3934]}, "method": {"name": "HSE06 supercell at one k-point, with the atoms held where r²SCAN left them after a search in PBEsol, and corrected for its size", "program": "VASP 6.6.1, with our DFT code for the band gap and the permittivities, and pydefect 0.10.1 for the correction", "known_error": "Seven anion vacancies' levels were 0.5 eV from measured ones on average."}, "notes": ["Only the nearest neighbours are listed, so longer bonds may be left out.", "The remaining notes are on the crystal's structure and ground state.", "The gap in r²SCAN is typically 20 to 30% too narrow, by our tests."], "caution": "Some of these results are doubtful; see the notes after them.", "structure": {"cell": {"a": 6.517, "b": 11.322, "c": 6.505, "beta": 109.1}, "sites": [["Zn", "4a", 0, 0.0863, 0], ["Be", "4a", -0.0002, 0.4167, 0.0014], ["Be", "4a", 0.002, 0.2543, 0.502], ["Se", "4a", 0.1047, 0.4183, 0.3682], ["Se", "4a", 0.1349, 0.2621, 0.8701], ["Se", "4a", 0.1394, 0.0951, 0.3934]], "relaxed_in": "r²SCAN", "starting_structure": "a calculated one from the Alexandria database"}, "values": {"host_band_gap_eV": 3.53, "stable_charges": [2, 0, -2], "further_charges_may_be_stable": true, "transition_levels": [{"charges": "+2/0", "above_valence_band_eV": 1.33, "below_conduction_band_eV": 2.2}, {"charges": "0/-2", "above_valence_band_eV": 2.93, "below_conduction_band_eV": 0.6}]}, "ground_state": {"method": "r²SCAN", "program": "our DFT code", "energy_above_hull_meV_per_atom": 14, "magnetic_order": "none"}, "notes_on_the_results": {"notes": ["Charges from +2 to −4 were calculated, in a supercell of 48 atoms whose images lie 9.9 Å apart. There, at one mean-value k-point, away from Γ, VASP relaxed 22 defect structures with PBEsol, and then, with r²SCAN, the best at each charge that the defect held. A relaxation stops, often at its first step in the second functional, once it is predicted to gain under 4 meV more in the first or 8 meV in the second, and that gain is counted. One that runs out of steps may have up to 50 meV left. The size correction (after Kumagai and Oba) uses a static permittivity of 8.2 to 8.3 by axis. Of three sites it is on the one that is lowest at a charge of +2, by 0.06 and 0.10 eV in PBEsol. Its other charges were started only there, and on another site its levels may differ.", "VASP then ran HSE06 on five of the defect's structures and on the perfect cell, with the atoms held. Those are the states that were stable in r²SCAN or might become so, and the hybrid hasn't tested any other charge. The valence-band top is the perfect cell's highest level, moved by r²SCAN's step from its k-point to the true top, and the gap of 3.5 eV is HSE06's by our DFT code.", "As the Fermi level rises through the gap, the defect's charge goes from +2 to 0, then −2. (+2/0) lies 1.33 eV above the valence-band top and 2.20 eV below the conduction-band bottom. It takes more than one electron at once (negative U), and there the charge +1 lies 0.33 eV higher. (0/−2) lies 2.93 eV above the valence-band top and 0.60 eV below the conduction-band bottom. It takes more than one electron at once, but there the charge −1 lies 0.05 eV higher, so near that a negative U isn't shown.", "Counting from the valence-band top, the study from r²SCAN's energies, in the same gap, has (+2/0) at 1.23 eV; (0/−2) at 2.86 eV.", "At a charge of +2, its 2 nearest Be (at first 2.23 Å away) move about 0.55 Å outwards, and its 2 nearest Zn (at first 2.43 Å away) move about 0.5 Å outwards. At a charge of 0, its 2 nearest Be (at first 2.23 Å away) move by 0.1 to 0.4 Å outwards, and its 2 nearest Zn (at first 2.43 Å away) move about 0.65 Å inwards. At a charge of −2, one Zn atom nearby moves 1.6 Å towards the site, and then has 1 Be at 2.25 Å and 1 Zn at 2.62 Å, while one other Zn atom moves 1.0 Å towards the site.", "HSE06 often makes so wide a gap too narrow, by a few tenths of an eV or, in the widest, by over 2 eV, so levels may lie further from one edge or both than is given, and one just inside the true gap may be missed."]}, "run_times": {"this_property": ["Our DFT code, r²SCAN single point (12 atoms, 36 k-points): 9 s on 4 vCPUs (Intel Xeon 6975P-C).", "Our DFT code, HSE06 single point with band energies (12 atoms, 3×3×3 k-mesh, bands at 3 k-points): 64 s on 16 vCPUs (Intel Xeon Platinum 8488C).", "Our DFT code, r²SCAN single point with band energies (12 atoms, 100 k-points, bands at 4 k-points): 15 s on 4 vCPUs (AMD EPYC 9R14).", "Our DFT code, r²SCAN DFPT Γ-point phonons, permittivity and Born charges with their ground state (12 atoms, 36 k-points, further k-points of its own for the field's response): 31 s on 16 vCPUs (AMD EPYC).", "pydefect, finite-size charge corrections, 28 runs: 2 to 3 s each on 4 vCPUs, summing to 57 s.", "Its runs, timed or not, include those on the perfect crystal, and the semilocal search for the defect's structures."]}}